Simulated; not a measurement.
{"formula": "NdZnSbO", "space_group": "P4/nmm", "property": "effective masses", "method": {"name": "r²SCAN without spin–orbit coupling or phonons, as the bare bands' conductivity masses, averaged over each edge's carriers at 300 K", "program": "Our DFT code and BoltzTraP2 26.3.1", "known_error": "We have no test with 4f electrons in the core, and in our tests on two lead chalcogenides, of whose gaps spin–orbit coupling takes much, masses without it were about four times the measured ones or more."}, "notes": ["A carrier's mass is the harmonic mean over directions.", "The distance to the next band is the least at one k-point, among the states within 0.1 eV of the edge.", "Real 4f levels, which are left out, can lie within the gap, and then take the place of a band edge.", "Coordinates of k are in the reciprocal axes of the conventional cell.", "The remaining notes are on the crystal's structure and ground state.", "Nd is calculated as trivalent, with its 4f electrons held in the core, so their moment and levels are left out. Its PAW file is pslibrary's, regenerated with an added f projector that was set by agreement with VASP.", "The ground state's band edges weren't searched for again with spin–orbit coupling, so its gap with that may be too wide. The ground state's two gaps alone don't show whether spin–orbit coupling has inverted the bands.", "With spin–orbit coupling a gap in r²SCAN is usually too narrow, unless the bands are inverted, so it needn't be nearer the real one than the gap without.", "The ground state's values with spin–orbit coupling are our DFT code's without it, plus the changes that VASP finds in r²SCAN, since our DFT code can't add it with our PAW files that hold 4f electrons in the core."], "caution": "Some of these results are doubtful; see the notes after them.", "structure": {"origin_choice": 2, "cell": {"a": 4.171, "c": 9.57}, "sites": [["Nd", "2c", 0.25, 0.25, 0.3829], ["Zn", "2a", 0.75, 0.25, 0], ["Sb", "2c", 0.25, 0.25, 0.8191], ["O", "2b", 0.75, 0.25, 0.5]], "relaxed_in": "r²SCAN", "starting_structure": "a calculated one from the Materials Project"}, "values": {"electron_mass_mₑ": 0.2, "electron_masses_by_direction_mₑ": {"in the ab plane": 0.13, "along c": 2.1}, "electron_density_of_states_mass_mₑ": 0.31, "effective_density_of_conduction_states_at_300_K_per_cm3": 4.4e+18, "conduction_bottom_at": "Γ", "distance_to_the_next_conduction_band_eV": 0.97, "hole_mass_mₑ": 0.34, "hole_masses_by_direction_mₑ": {"in the ab plane": 0.24, "along c": 2.0}, "hole_density_of_states_mass_mₑ": 2.6, "effective_density_of_valence_states_at_300_K_per_cm3": 1.1e+20, "valence_top_at": "near k = (0.13, 0, 0)", "distance_to_the_next_valence_band_eV": 0.0}, "ground_state": {"method": "r²SCAN", "program": "our DFT code", "energy_above_hull_meV_per_atom": 0, "magnetic_order_without_4f_moments": "none"}, "notes_on_the_results": {"notes": ["Spin–orbit coupling, which is left out, takes much of r²SCAN's gap, so the real masses may be far from these, and even several times lighter.", "The valence band comes within 0.02 eV of its top at Γ too.", "The gap of these bands, 0.46 eV, is well under HSE06's, 0.82, so a light band's mass is probably too light.", "The remaining notes are on the crystal's structure and ground state.", "Without spin–orbit coupling, a narrow gap in r²SCAN of a compound of Sb, Te, Hg or Tl can be too wide as well as too narrow."]}, "run_times": {"this_property": ["Our DFT code, r²SCAN single point with band energies, 3 runs (8 atoms, 128 k-points): from 5 s (bands at 1 k-point) to 20 s (bands at 142 k-points) on 4 vCPUs (AMD EPYC), summing to 37 s.", "Our DFT code, r²SCAN single point with band energies, 4 runs (8 atoms, 128 k-points): from 7 s (bands at 251 k-points) to 10 s (bands at 247 k-points) on 16 vCPUs (AMD EPYC), summing to 33 s.", "BoltzTraP2, band interpolation and Boltzmann transport (8 atoms, 4 bands, 648 irreducible k-points): 17 s on 4 vCPUs (Intel Xeon).", "Together these used 12 vCPU-minutes."]}}